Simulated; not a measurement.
{"formula": "HfFeIrAl", "space_group": "F-43m", "property": "elastic stiffness", "method": {"name": "r²SCAN, from the stresses under strains of about 1% with the atoms relaxed, at 0 K", "program": "dft", "known_error": "In our tests of r²SCAN on semiconductors and insulators without moments, the bulk modulus was typically 6% from the measured one (167 crystals), and the shear modulus 4%, mostly too high (57)."}, "notes": ["The constants are the independent ones, in Voigt's notation.", "The first three moduli are a polycrystal's, as Hill's means of Reuss's and Voigt's bounds, and they give the sound speeds and the Debye temperature. The hydrostatic bulk modulus is a single crystal's, in the limit of zero pressure. The minimum conductivity is Cahill's estimate of what vibrations alone would carry in the same solid fully disordered, at high temperature, and isn't the crystal's.", "An elastically stable crystal can still have unstable vibrations.", "The values leave out spin–orbit coupling.", "The remaining notes are on the crystal's structure and ground state.", "r²SCAN puts the magnetic metals Cr, Fe and Co too low in energy beside many of their compounds, so one that has been made can seem unstable, most of all where that element is among its competing phases.", "In an intermetallic compound, boride, carbide or silicide of a transition metal, the gap in r²SCAN can be too wide as well as too narrow."], "values": {"bulk_modulus_GPa": 216, "shear_modulus_GPa": 128, "young_modulus_GPa": 321, "poisson_ratio": 0.25, "elastically_stable": true, "elastic_constants_GPa": {"C11": 378, "C12": 135, "C44": 133}, "density_g_per_cm3": 13.0, "hydrostatic_bulk_modulus_GPa": 216, "bulk_modulus_bounds_GPa": [216, 216], "shear_modulus_bounds_GPa": [128, 128], "universal_anisotropy_index": 0.01, "bulk_over_shear_modulus": 1.69, "young_moduli_along_x_y_z_GPa": [307, 307, 307], "linear_compressibilities_along_x_y_z_per_TPa": [1.54, 1.54, 1.54], "longitudinal_sound_speed_km_per_s": 5.46, "transverse_sound_speed_km_per_s": 3.14, "mean_sound_speed_km_per_s": 3.49, "debye_temperature_K": 426, "minimum_lattice_thermal_conductivity_W_per_m_K": 1.1}, "structure": {"cell": {"a": 6.146}, "sites": [["Hf", "4a", 0, 0, 0], ["Fe", "4c", 0.25, 0.25, 0.25], ["Ir", "4d", 0.75, 0.75, 0.75], ["Al", "4b", 0.5, 0.5, 0.5]], "relaxed_in": "r²SCAN", "starting_structure": "a calculated one from the Open Quantum Materials Database"}, "ground_state": {"method": "r²SCAN", "program": "dft", "energy_above_hull_meV_per_atom": 50, "magnetic_order": "none"}, "run_times": {"this_property": ["r²SCAN relaxation in a fixed cell for the elastic constants, 2 runs (4 atoms, 1,024 k-points, 4 steps): 43 to 46 s each on 4 vCPUs (AMD EPYC)."]}}